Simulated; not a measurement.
{"property": "adsorption energy", "adsorbate": "GaMe3", "adsorbate_name": "trimethylgallium", "adsorbate_formula": "C3H9Ga", "surface": "bare Mo(110)", "series": ["Adsorption of compounds of Ga on bare Mo(110), changing the ligands", "Adsorption of the compounds MMe3 on bare Mo(110), changing the central atom M", "Adsorption of GaMe3 on the close-packed faces of bare metals, changing the metal", "Adsorption of GaMe3 on the metals, nitrides and oxides that meet in selective deposition, changing the surface"], "definition": "The energy of the slab with one adsorbate, less those of the relaxed clean slab and the free adsorbate, so that a negative one means binding. It has no zero-point, thermal or spin–orbit term.", "method": "Plane-wave PAW DFT, with a dipole correction and Gaussian smearing of 0.2 eV, extrapolated to none. r²SCAN+rVV10 relaxed the slabs at a cutoff of 570 eV with a Γ-centred 3×3 mesh. rev-vdW-DF2 and vdW-DF2 each relaxed the lowest structure and its references again, with no search of its own (so a looser form may be lower in it) and with the slab scaled to its own lattice, at 510 eV (570 for vdW-DF2). The free adsorbate is in a box, at Γ with 0.01 eV of smearing, relaxed from a conformer that the learned potential OrbMol chose. The DFT code's cutoffs are the middle of a smooth edge, and its single points have its search for lower electronic states. The slab's runs have no spin.", "slab": "The slab was cut from the bulk crystal, with 4 atomic layers. The lowest 2 are held at the bulk's places. Its cell has 64 Mo, and one adsorbate on one side, which is 0.89 per nm².", "search": "The learned potential PET-MAD with D3 and another learned potential proposed poses from 240 starts and 48 further moves. DFT took a few steps in 12 trials, and went on to relax 4. The search was for the whole molecule, and didn't look for its reactions, whose products may lie much lower. Starts were put in contact, so a barrier may lie between the gas and a structure here.", "known_errors": "Against 16 measured energies of NH₃ and small organic molecules on Cu, Ag, Au and Pt, r²SCAN+rVV10 failed our check. It missed them by 0.22 eV on average (31% of their mean), always binding too strongly, and changes between like cases by 0.22 eV (42%). The other methods' errors in the energies were 11% in rev-vdW-DF2, 34% in vdW-DF2 and 55% in RPBE (4 cases). None of those adsorbates had Ga. Against the RPA on its own structures, on Cu, Ru, Mo and TiN, r²SCAN+rVV10 bound molecules more strongly by 0.42 eV on average (44%, in 38 cases), and atoms and radicals by 0.45 eV (12%, in 17). rev-vdW-DF2 did so by 21% and 13%. In 70 random cases, two searches that were at least as thorough as this one differed by over 0.05 eV in five (by up to 1.2 eV, or about 50%), and in a sixth only one of them found a minimum with the molecule whole. So a lower structure is missed in a few per cent or more. In 25 cases, 1.3 to 2 times the area moved the energy by 0.02 eV on average (1%), and 0.19 at most. On ten metallic faces two more held layers moved CO's and O's energies by 0.06 eV on average (2%), and by 0.13 at most.", "adsorption_energy_eV": {"r²SCAN+rVV10": -1.99, "rev-vdW-DF2": -1.66, "vdW-DF2": null}, "why_null": {"vdW-DF2": "It didn't keep this form in that functional. It is split into C2H6Ga (bonded to the surface's Mo) and CH3 (bonded to the surface's Mo). Within the adsorbate 1 Ga–C bond opened."}, "agreement": "The 2 functionals agree on the sign. They span 0.33 eV, or 17% of r²SCAN+rVV10's value.", "lower_product_from_another_start": {"about": "So in r²SCAN+rVV10 the whole adsorbate is at best metastable. The barrier to this wasn't calculated and may be high, and other products may lie lower.", "binding": "It is split into CH3Ga (bonded to the surface's Mo) and 2 × CH3 (bonded to the surface's Mo). Within the adsorbate 2 Ga–C bonds opened.", "energy_from_the_same_zero_eV": {"r²SCAN+rVV10": -3.84, "rev-vdW-DF2": -3.49, "vdW-DF2": -2.18}}, "log10_of_the_desorption_rate_per_s": {"about": "Only an estimate, which takes the binding energy for the barrier. Its prefactor of 1e16 per second is assumed, and could be off by two or three powers of ten. Each 0.1 eV of error in the energy is about another, and r²SCAN+rVV10 mostly binds too strongly, so the true rate is probably higher, and may lie outside the range. A reaction may come first.", "150 °C": {"r²SCAN+rVV10": -8, "range_over_the_functionals": [-8, -4]}, "300 °C": {"r²SCAN+rVV10": -1, "range_over_the_functionals": [-1, 1]}}, "in_r²SCAN+rVV10": {"geometry": {"about": "A bond here is a distance within 0.4 Å of the sum of two covalent radii, or 0.3 Å with H.", "binding": "Its Ga is bonded to 3 Mo of the surface; 3 of its C are each bonded to 1 Mo of the surface.", "bonds_to_the_surface": {"adsorbate Ga (which had bonds to 3 C) to surface Mo": {"ang": [2.7, 2.72, 2.72], "bond_index_ICOBI": [0.26, 0.28, 0.27]}, "adsorbate C (which had bonds to 1 Ga and 3 H) to surface Mo": {"ang": [2.58, 2.69, 2.69], "bond_index_ICOBI": [0.18, 0.14, 0.14]}}, "height_of_its_lowest_Ga_over_the_outermost_Mo_ang": 2.18, "its_most_changed_bonds_free_and_adsorbed_ang": {"Ga–C": [[1.96, 2.033], [1.96, 2.007], [1.96, 2.007]], "C–H": [[1.093, 1.127], [1.092, 1.119], [1.093, 1.119], [1.093, 1.091]]}, "angles_free_and_adsorbed_deg": {"at its bonded Ga": [[119.9, 120.0, 120.1], [111.9, 111.9, 115.5]]}, "largest_move_in_the_slab_but_for_H_ang": {"Mo": 0.11}, "shortest_distance_to_its_periodic_images_ang": 6.18}, "parts_of_the_energy_eV": {"straining_the_slab": 0.2, "straining_the_adsorbate": 0.64, "between_its_periodic_images_without_the_slab": 0.0, "joining_the_two_in_those_shapes": -2.83}, "rVV10's_term_within_the_whole_eV": -0.59, "bader_charges_e": {"net_on_the_adsorbate's_atoms": -0.53, "at_its_closest_bonds_before_and_after": {"adsorbate Ga (which had bonds to 3 C)": [1.31, 0.88], "adsorbate C (which had bonds to 1 Ga and 3 H)": [-0.41, -0.47], "surface Mo": [-0.07, 0.16]}}, "dipole_of_the_free_adsorbate_debye": 0.0, "work_function_clean_and_covered_eV": [4.74, 4.08], "d_band_centre_of_the_clean_site_from_the_fermi_level_eV": {"Mo": -0.22}, "other_relaxed_structures": [{"binding": "Its Ga is bonded to 3 Mo of the surface; 2 of its C are each bonded to 1 Mo of the surface; 1 of its H is bonded to 1 Mo of the surface.", "closest_bonds": ["adsorbate Ga (which had bonds to 3 C) to surface Mo, 2.72 Å", "adsorbate Ga (which had bonds to 3 C) to surface Mo, 2.75 Å"], "energy_from_the_same_zero_eV": -1.96}, {"binding": "Its Ga is bonded to 3 Mo of the surface; 2 of its C are each bonded to 1 Mo of the surface.", "closest_bonds": ["adsorbate Ga (which had bonds to 3 C) to surface Mo, 2.72 Å", "adsorbate Ga (which had bonds to 3 C) to surface Mo, 2.76 Å"], "energy_from_the_same_zero_eV": -1.95}], "structure": {"about": "In Å, from the slab's nearest atom, with z along the outward normal.", "cell_ang": [[10.891, 0.0, 0.0], [-3.63, 10.268, 0.0], [0.0, 0.0, 28.0]], "adsorbate": ["Ga -1.39 0.98 2.09", "C 0.22 -0.16 2.57", "H 0.92 -0.65 1.83", "H -0.16 -0.99 3.16", "H 0.88 0.48 3.16", "C -1.15 2.89 2.66", "H -0.32 2.91 3.37", "H -2.08 3.22 3.14", "H -0.90 3.71 1.94", "C -3.11 0.12 2.66", "H -3.80 -0.39 1.94", "H -2.85 -0.67 3.37", "H -3.73 0.88 3.14"], "nearest_atoms_of_the_slab": ["Mo 0.00 0.00 0.00", "Mo -0.92 2.65 -0.01", "Mo -2.81 -0.01 -0.01", "Mo -1.87 5.19 -0.11", "Mo -5.51 0.03 -0.11", "Mo 0.87 -2.56 -0.12", "Mo 2.71 0.03 -0.12", "Mo 0.88 5.18 -0.11", "Mo -4.59 -2.55 -0.11", "Mo 1.79 2.62 -0.11", "Mo -1.87 -2.57 -0.11", "Mo -3.71 2.62 -0.12", "Mo 3.59 -2.54 -0.10"]}}, "as_the_other_functionals_relaxed_it": {"rev-vdW-DF2": {"lattice_longer_by_percent": 0.1, "binding": "Its Ga is bonded to 3 Mo of the surface; 1 of its C is bonded to 1 Mo of the surface.", "bond_from_its_Ga_to_Mo_ang": 2.71}}, "orbital_levels_from_the_vacuum_eV": {"about": "An empty level within 1.2 eV of the vacuum is left out.", "r²SCAN+rVV10": {"free_adsorbate": {"highest_filled": -6.41}}}, "runs_below": "They are those on the slab with its adsorbate, and any that ran out of memory. The references' had like inputs, and are left out with their warnings. The first steps were stopped after six on purpose, which the DFT code can call a failure.", "run_times": ["relaxations with a learned potential, and not DFT (77 atoms): 26 s on one shared H100.", "search for poses with the learned potential PET-MAD-S 1.6.0 and D3 (77 atoms): 786 s on 16 vCPUs (AMD EPYC).", "r²SCAN+rVV10 first steps from several poses in the DFT code, 4 runs (77 atoms): 668 to 1,513 s each on 8 vCPUs (AMD EPYC).", "r²SCAN+rVV10 relaxation, 3 runs (77 atoms): 140 to 1,164 s each on 8 vCPUs (AMD EPYC).", "run in the DFT code that needed more memory, 2 runs: 310 to 341 s each on 8 vCPUs (AMD EPYC).", "r²SCAN+rVV10 single point (77 atoms): 409 s on 16 vCPUs (AMD EPYC).", "r²SCAN+rVV10 single point, 3 runs (77 atoms): 311 to 312 s each on 8 vCPUs (AMD EPYC).", "rev-vdW-DF2 relaxation, 2 runs (77 atoms): 175 to 224 s each on 8 vCPUs (AMD EPYC).", "rev-vdW-DF2 single point, 2 runs (77 atoms): 84 to 117 s each on 8 vCPUs (AMD EPYC).", "vdW-DF2 relaxation, 2 runs (77 atoms): 557 to 1,461 s each on 8 vCPUs (AMD EPYC).", "vdW-DF2 single point, 2 runs (77 atoms): 57 to 62 s each on 16 vCPUs (AMD EPYC)."]}